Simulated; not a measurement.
{"material": "amorphous SiO₂/largely crystalline HfO₂ with an oxide layer of 75% Dy and 25% Tl", "family": "dipole layers between amorphous silica and largely crystalline hafnia", "design": {"dopant": "Tl", "codopant": "Dy", "share": 75}, "added_cations_1e14_per_cm2": {"Dy": 5.44, "Tl": 1.81}, "method": "Learned potentials made this structure. NEP89 quenched the two films, and PET-MAD relaxed them, and then, with every mass set to 25 u, melted the middle of the stack at 5000 K, held it at 3200 K for 4.5 ps, cooled it to 1400 K in 9 ps and then to 100 K, and relaxed it. r²SCAN in our DFT code at 500 eV (PAW, Γ point, dipole correction) then relaxed it for up to 12 steps, towards 0.12 eV/Å. Atoms tagged 0 stayed where the potentials put them, and those tagged 2 moved as one body. The undoped stacks' and crystalline oxides' values were calculated beforehand in our DFT code, with the same PAW files. A threshold shift is the vacuum step of a blank, which is the same stack with a layer of HfO₂, less this stack's. The learned potential is poor for open 4f shells, so it melted Y in place of Dy, and only the DFT relaxation tells the two apart. There Dy is trivalent, with its 4f electrons held in the core, so their levels are left out of the gap.", "check_against_measurements": "This method missed its check: for six elements, differences between mean shifts were 0.32 V off, where 0.25 was allowed and predicting no change gives 0.44. That supports a large change's direction, and not its size. The other quantities are unchecked. Measured with Dy alone, in other stacks: about −0.25 V from a 1 nm cap, of which an unknown share reached the interface (Van Elshocht et al., Journal of Vacuum Science and Technology B 27, 209, 2009). No measured shift was compared for Tl.", "limits": "There is no silicon channel, gate metal or fixed charge, and the layer was put at the interface by hand. The potentials have no explicit long-range electrostatics. PET-MAD's energies favour large dipoles more than r²SCAN's do, so it probably exaggerates differences between layers. The slab's free faces can set its gap. The melt's height is fixed by an assumed volume for each oxide, which the added thickness mostly repeats.", "note": "This is one small glass. Its step scatters from glass to glass by 0.6 to 1.2 V, depending on the layer, so only the mean of many is a prediction. A state's shares are as our DFT code divides it among the atoms, and another division would give other shares.", "caution": "Some of these results are doubtful; see the notes after them.", "zero_of_the_shifts": "The blank only adds HfO₂ to HfO₂, which should shift nothing, yet its vacuum step lies 0.26 ± 0.05 V from that of the stack with no layer, for an unknown cause. So the zero of these shifts is unsure by about that much, and those from the blank were mostly more negative than the measured ones.", "threshold_shift_of_all_cells_V": {"mean": -0.504, "standard_error": 0.078, "cells": 124, "mean_from_the_stack_with_no_layer": -0.222}, "r2SCAN": {"vacuum_step_hafnia_less_silica_eV": -2.434, "slab_gap_eV": 2.636, "highest_filled_state_shares": {"O": 0.8, "Si": 0.03, "Hf": 0.0, "Dy": 0.0, "Tl": 0.17}, "lowest_empty_state_shares": {"O": 0.4, "Si": 0.0, "Hf": 0.6, "Dy": 0.0, "Tl": 0.0}, "threshold_shift_V": 1.332, "largest_force_left_eV_per_angstrom": 0.066, "dopants": {"Dy": {"effective_coordination_number": 4.84, "oxygen_bond_angstrom": 2.225, "share_of_its_oxygens_on_Si": 0.64, "share_of_its_oxygens_on_Hf": 0.48}, "Tl": {"effective_coordination_number": 1.59, "oxygen_bond_angstrom": 2.342, "share_of_its_oxygens_on_Si": 1.0, "share_of_its_oxygens_on_Hf": 0.0}}, "Si_O_Si_bridges": 39, "oxygens_on_one_Si": 18, "O_O_bonds": 0}, "structure_from_the_learned_potentials": {"cell_angstrom": [10.5, 10.5, 29.0], "elements": "O Si O Si O O Si Si O Si O Si O O O O Si O O O O Si Si O O O Si O O O O O Si O O O O Si O O O O Si O O Si Si Si O O O Si O O Si O O O O O O Si Si O O O O O Si Si Si Si O O O O O Hf O Hf O Hf O O O O Hf O O O Hf O O O Hf Hf O O O O O Hf O O O Hf O O O O O Hf Hf Hf Hf Hf Hf O O Hf O O O O Hf Hf O Hf O O Hf O Hf O O O O Hf Hf Hf O O O O O O O O Dy Dy O Dy O Tl O O O Tl O Dy Dy Dy", "tags": "110001111000001110101000011001101010100010010100000011001001111111111100121211121111221212211211111221221222122112122122212212122222111122121211111111111111111111", "positions_angstrom": [[0.477, 1.259, 11.938], [9.07, 4.931, 10.691], [5.775, 4.204, 5.414], [0.482, 7.724, 6.057], [7.397, 4.171, 7.424], [2.815, 3.984, 9.893], [6.911, 0.237, 11.242], [5.951, 8.001, 12.279], [3.862, 2.944, 14.388], [7.151, 4.893, 5.977], [1.87, 5.605, 8.293], [2.647, 4.184, 8.303], [4.549, 8.046, 6.315], [10.038, 4.964, 7.289], [6.893, 2.563, 9.489], [7.512, 5.146, 10.101], [6.63, 6.496, 9.614], [0.224, 9.252, 5.513], [7.802, 7.604, 9.4], [6.677, 8.81, 7.428], [5.783, 1.194, 11.799], [1.114, 0.074, 5.966], [10.056, 5.0, 5.658], [2.691, 8.866, 8.218], [0.391, 0.531, 7.334], [2.078, 4.297, 12.346], [4.464, 3.82, 15.564], [0.072, 7.45, 7.633], [1.223, 1.496, 5.184], [2.904, 6.556, 11.247], [10.391, 9.585, 13.329], [8.544, 4.627, 5.153], [2.98, 7.886, 12.189], [0.797, 4.043, 5.177], [4.328, 3.012, 19.482], [3.434, 2.932, 5.469], [6.808, 10.145, 9.733], [5.918, 7.465, 6.946], [4.088, 4.281, 7.568], [10.306, 6.548, 5.175], [6.507, 7.502, 13.705], [8.363, 1.619, 7.519], [0.286, 5.98, 8.313], [10.132, 5.714, 9.785], [2.669, 10.062, 6.019], [8.828, 4.62, 13.583], [9.507, 0.617, 8.141], [7.537, 9.067, 8.774], [5.611, 6.534, 8.239], [2.092, 7.518, 6.006], [8.942, 9.605, 8.246], [4.738, 3.371, 6.371], [9.371, 3.324, 10.934], [10.0, 1.177, 9.565], [7.131, 2.637, 7.909], [1.788, 3.089, 7.431], [9.027, 5.503, 12.222], [5.706, 2.26, 7.142], [6.842, 6.506, 6.009], [10.142, 3.759, 14.056], [6.982, 9.322, 12.114], [9.684, 1.704, 11.025], [2.233, 2.392, 17.042], [5.978, 6.978, 11.016], [4.664, 4.542, 11.562], [4.462, 8.625, 12.142], [3.996, 5.904, 18.008], [1.945, 9.124, 11.783], [1.145, 10.287, 12.666], [3.115, 4.88, 11.281], [1.808, 2.898, 5.793], [3.081, 8.616, 6.653], [5.517, 0.423, 20.201], [1.972, 9.036, 23.843], [8.96, 0.13, 20.171], [5.472, 9.034, 23.839], [7.108, 7.967, 17.856], [0.234, 6.652, 19.6], [8.878, 5.459, 20.18], [3.723, 2.636, 23.405], [1.804, 2.213, 18.628], [3.67, 1.251, 19.773], [4.91, 8.168, 16.394], [1.959, 5.556, 20.216], [3.725, 4.106, 22.014], [7.225, 4.105, 22.023], [10.496, 4.771, 15.982], [1.981, 6.593, 23.787], [5.303, 8.013, 19.637], [0.222, 4.109, 22.026], [7.222, 2.632, 23.409], [1.171, 3.081, 16.036], [9.158, 7.859, 19.31], [8.972, 6.592, 23.794], [3.176, 6.98, 15.604], [0.192, 1.178, 19.673], [1.93, 0.198, 20.223], [7.005, 0.135, 18.04], [1.621, 5.764, 15.678], [1.976, 3.785, 23.835], [7.226, 1.38, 21.823], [5.509, 9.189, 18.023], [3.731, 6.634, 21.829], [0.215, 1.383, 21.828], [8.528, 8.121, 15.715], [5.475, 5.223, 22.311], [0.22, 9.354, 22.029], [7.225, 6.632, 21.832], [4.62, 5.436, 15.367], [3.721, 9.354, 22.022], [8.97, 3.783, 23.843], [8.648, 4.147, 18.57], [1.984, 9.716, 17.709], [3.724, 7.885, 23.416], [3.547, 6.763, 19.692], [0.222, 7.888, 23.422], [8.972, 5.224, 22.319], [1.876, 7.925, 19.089], [5.474, 1.34, 23.775], [7.223, 7.884, 23.419], [3.721, 1.379, 21.823], [5.909, 3.422, 16.257], [7.225, 9.352, 22.024], [5.474, 6.59, 23.788], [7.325, 1.288, 19.704], [0.221, 2.636, 23.413], [3.822, 10.246, 18.374], [5.474, 10.468, 22.306], [0.225, 6.635, 21.837], [8.97, 9.036, 23.847], [1.971, 10.472, 22.312], [5.47, 3.782, 23.836], [7.217, 6.867, 19.594], [8.206, 0.394, 15.393], [9.289, 2.586, 19.615], [5.51, 5.458, 20.131], [1.971, 1.344, 23.779], [8.971, 10.472, 22.312], [5.242, 4.292, 18.362], [1.976, 5.225, 22.313], [9.038, 3.396, 16.773], [8.969, 1.341, 23.786], [6.91, 3.031, 18.839], [0.137, 10.443, 18.045], [2.212, 0.603, 13.548], [7.575, 3.58, 13.412], [10.293, 5.432, 17.967], [2.045, 8.479, 16.308], [6.816, 6.784, 15.842], [7.711, 2.426, 15.404], [7.102, 5.48, 18.032], [6.294, 3.289, 11.419], [3.563, 3.416, 16.959], [3.106, 0.273, 9.304], [8.37, 0.928, 11.621], [8.669, 5.498, 14.96], [2.887, 7.495, 13.757], [4.379, 0.279, 14.474], [2.471, 0.886, 16.526], [1.713, 2.776, 13.684], [8.766, 9.375, 17.422], [8.43, 9.306, 13.973]]}, "structure_after_r2SCAN": {"cell_angstrom": [10.5, 10.5, 29.0], "elements": "O Si O Si O O Si Si O Si O Si O O O O Si O O O O Si Si O O O Si O O O O O Si O O O O Si O O O O Si O O Si Si Si O O O Si O O Si O O O O O O Si Si O O O O O Si Si Si Si O O O O O Hf O Hf O Hf O O O O Hf O O O Hf O O O Hf Hf O O O O O Hf O O O Hf O O O O O Hf Hf Hf Hf Hf Hf O O Hf O O O O Hf Hf O Hf O O Hf O Hf O O O O Hf Hf Hf O O O O O O O O Dy Dy O Dy O Tl O O O Tl O Dy Dy Dy", "tags": "110001111000001110101000011001101010100010010100000011001001111111111100121211121111221212211211111221221222122112122122212212122222111122121211111111111111111111", "positions_angstrom": [[0.198, 1.183, 11.979], [8.953, 4.91, 10.641], [5.775, 4.204, 5.414], [0.482, 7.724, 6.057], [7.397, 4.171, 7.424], [2.798, 3.921, 9.879], [6.692, 0.24, 11.176], [5.644, 7.979, 12.198], [3.426, 2.777, 14.224], [7.151, 4.893, 5.977], [1.87, 5.605, 8.293], [2.647, 4.184, 8.303], [4.549, 8.046, 6.315], [10.038, 4.964, 7.289], [6.866, 2.557, 9.479], [7.398, 5.147, 10.06], [6.571, 6.523, 9.608], [0.224, 9.252, 5.513], [7.757, 7.631, 9.475], [6.677, 8.81, 7.428], [5.535, 1.202, 11.665], [1.114, 0.074, 5.966], [10.056, 5.0, 5.658], [2.691, 8.866, 8.218], [0.391, 0.531, 7.334], [1.734, 4.178, 12.226], [4.04, 3.629, 15.404], [0.072, 7.45, 7.633], [1.223, 1.496, 5.184], [2.581, 6.466, 11.181], [10.061, 9.474, 13.285], [8.544, 4.627, 5.153], [2.651, 7.784, 12.126], [0.797, 4.043, 5.177], [3.77, 2.816, 19.297], [3.434, 2.932, 5.469], [6.746, 10.153, 9.673], [5.918, 7.465, 6.946], [4.088, 4.281, 7.568], [10.306, 6.548, 5.175], [6.192, 7.459, 13.618], [8.363, 1.619, 7.519], [0.286, 5.98, 8.313], [10.059, 5.679, 9.763], [2.669, 10.062, 6.019], [8.468, 4.55, 13.452], [9.507, 0.617, 8.141], [7.537, 9.067, 8.774], [5.611, 6.534, 8.239], [2.092, 7.518, 6.006], [8.942, 9.605, 8.246], [4.738, 3.371, 6.371], [9.239, 3.306, 10.911], [9.921, 1.148, 9.593], [7.131, 2.637, 7.909], [1.788, 3.089, 7.431], [8.822, 5.488, 12.169], [5.706, 2.26, 7.142], [6.842, 6.506, 6.009], [9.721, 3.615, 13.933], [6.643, 9.33, 12.067], [9.463, 1.684, 11.011], [1.743, 2.229, 16.899], [5.788, 6.972, 10.943], [4.393, 4.578, 11.743], [4.13, 8.531, 12.076], [3.348, 5.769, 17.822], [1.61, 9.015, 11.728], [0.83, 10.164, 12.644], [2.869, 4.814, 11.298], [1.808, 2.898, 5.793], [3.081, 8.616, 6.653], [4.909, 0.258, 20.032], [1.336, 8.892, 23.658], [8.331, -0.001, 19.967], [4.836, 8.89, 23.654], [6.562, 7.863, 17.713], [-0.385, 6.507, 19.431], [8.255, 5.286, 19.999], [3.087, 2.492, 23.22], [1.257, 2.073, 18.472], [3.061, 1.075, 19.596], [4.416, 7.993, 16.228], [1.34, 5.406, 20.042], [3.089, 3.962, 21.83], [6.588, 3.96, 21.838], [10.028, 4.598, 15.86], [1.345, 6.449, 23.603], [4.714, 7.831, 19.451], [-0.414, 3.965, 21.842], [6.585, 2.488, 23.225], [0.678, 2.896, 15.896], [8.545, 7.708, 19.208], [8.335, 6.448, 23.61], [2.715, 6.773, 15.52], [-0.415, 1.033, 19.48], [1.302, 0.053, 20.057], [6.366, 0.039, 17.861], [1.164, 5.545, 15.513], [1.34, 3.64, 23.65], [6.59, 1.235, 21.639], [4.931, 9.038, 17.851], [3.094, 6.49, 21.644], [-0.422, 1.239, 21.644], [8.119, 7.968, 15.654], [4.839, 5.079, 22.126], [-0.416, 9.21, 21.845], [6.589, 6.488, 21.648], [4.204, 5.248, 15.29], [3.085, 9.21, 21.838], [8.334, 3.639, 23.658], [8.052, 4.004, 18.36], [1.398, 9.541, 17.526], [3.087, 7.741, 23.231], [2.914, 6.626, 19.508], [-0.414, 7.743, 23.238], [8.336, 5.08, 22.134], [1.247, 7.774, 18.938], [4.837, 1.196, 23.59], [6.586, 7.74, 23.234], [3.085, 1.235, 21.639], [5.468, 3.168, 16.059], [6.588, 9.207, 21.84], [4.838, 6.446, 23.604], [6.698, 1.167, 19.522], [-0.416, 2.492, 23.228], [3.206, 9.974, 18.29], [4.837, 10.324, 22.121], [-0.412, 6.491, 21.653], [8.334, 8.891, 23.662], [1.334, 10.327, 22.127], [4.834, 3.638, 23.651], [6.622, 6.726, 19.417], [7.78, 0.212, 15.308], [8.695, 2.439, 19.391], [4.87, 5.291, 19.948], [1.334, 1.2, 23.595], [8.334, 10.328, 22.128], [4.646, 4.149, 18.203], [1.339, 5.081, 22.128], [8.504, 3.217, 16.593], [8.332, 1.197, 23.601], [6.316, 2.933, 18.704], [-0.432, 10.308, 17.861], [1.903, 0.45, 13.535], [7.207, 3.539, 13.211], [9.711, 5.293, 17.799], [1.528, 8.247, 16.191], [6.376, 6.659, 15.716], [7.266, 2.263, 15.152], [6.504, 5.354, 17.838], [5.986, 3.304, 11.295], [3.089, 3.24, 16.784], [2.87, 0.227, 9.406], [8.14, 0.92, 11.6], [8.253, 5.383, 14.843], [2.539, 7.362, 13.679], [4.059, 0.207, 14.328], [2.006, 0.717, 16.422], [1.303, 2.645, 13.555], [8.171, 9.336, 17.273], [8.095, 9.129, 13.894]]}, "notes_on_the_results": {"known_limit": "Where our DFT code holds a lanthanide's 4f shell in the core, it uses pslibrary's PAW files with an added f projector. That projector was set by agreement with VASP, so a repeat in VASP isn't wholly independent. "}, "run_times": ["melt and quench of 2 cells with the learned potential PET-MAD, 64 runs (162 atoms): 2,609 to 7,715 s each on 4 vCPUs (AMD EPYC, Intel Xeon).", "r²SCAN relaxation in our DFT code, 124 runs (162 atoms): 99 to 851 s each on 16 vCPUs (AMD EPYC, Intel Xeon).", "HSE06 single point in our DFT code, 4 runs (162 atoms): 441 to 795 s each on 16 vCPUs (AMD EPYC, Intel Xeon)."]}